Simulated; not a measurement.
{"formula": "InTi3Se6", "space_group": "P-3m1", "property": "relaxed structure and formation energy", "method": {"name": "r²SCAN+rVV10", "program": "dft", "known_error": "On layered crystals in our tests, it missed measured formation enthalpies by 0.08 eV per atom and volumes by 1.9% on average. Its competing phases and elements may have used any of our builds. Put on one zero, their energies agreed within 0.13 meV per atom in nine of ten, but about one magnetic run in fifty ended in another state."}, "notes": ["The hull is built from a list of measured and predicted phases of these elements, in the same method. Most of those were relaxed by a learned potential and then loosely by DFT, which in a few left the potential's cell as it was.", "In our tests the cohesive energies of 22 transition metals missed by 0.4 eV per atom on average, and a compound carries its elements' errors in proportion.", "The states at the Fermi level are averaged over about 0.1 eV.", "A label such as Ti1 counts that element's sites, in the structure's order.", "The formation energy is relative to fcc In, ω-Ti (lower in r²SCAN+rVV10 than its usual form) and trigonal Se."], "caution": "Some of these results are doubtful; see the notes after them.", "structure": {"cell": {"a": 3.545, "c": 20.578}, "sites": [["In", "1a", 0, 0, 0], ["Ti", "1b", 0, 0, 0.5], ["Ti", "2c", 0, 0, 0.2065], ["Se", "2d", "1/3", "2/3", 0.1306], ["Se", "2d", "1/3", "2/3", 0.4261], ["Se", "2d", "1/3", "2/3", 0.7207]], "relaxed_in": "r²SCAN+rVV10", "before_relaxation": {"source": "a calculated one, made by putting other elements into a structure from the Materials Project or the Crystallography Open Database and relaxing it with the learned potential PET-OMat", "space_group": "P-3m1", "cell": {"a": 3.551, "c": 23.449}, "sites": [["In", "1a", 0, 0, 0], ["Ti", "1b", 0, 0, 0.5], ["Ti", "2c", 0, 0, 0.1816], ["Se", "2d", "1/3", "2/3", 0.1139], ["Se", "2d", "1/3", "2/3", 0.4339], ["Se", "2d", "1/3", "2/3", 0.7534]]}}, "values": {"formation_energy_eV_per_atom": -1.175, "energy_above_hull_meV_per_atom": 41, "cohesive_energy_eV_per_atom": 4.54, "band_gap_eV": 0.0, "states_at_fermi_level_per_eV_per_atom": 0.37, "unenhanced_sommerfeld_coefficient_mJ_per_K2_per_mol_of_atoms": 0.86, "density_g_per_cm3": 5.43, "volume_Å3_per_atom": 22.39, "magnetic_order": "none", "dimensions_of_bonding": 2, "is_polar": false, "nearest_neighbours_Å": {"Ti–Se": 2.54, "In–Se": 3.38}, "neighbours": {"In": "6 Se at 3.38 Å and 6 In at 3.54 Å", "Ti1": "6 Se at 2.55 Å [TiSe₆ octahedron]", "Ti2": "6 Se (3 at 2.54 and 3 at 2.57 Å) [TiSe₆ octahedron]", "Se1": "3 Ti at 2.57 Å and 3 In at 3.38 Å", "Se2": "3 Ti at 2.55 Å", "Se3": "3 Ti at 2.54 Å"}, "shortest_distances_of_other_pairs_Å": {"Ti–Ti": 3.54}, "lowest_mixture_of_other_formulas": [{"formula": "Ti5Se8", "space_group": "C2/m", "share_of_atoms": 0.569, "formation_energy_eV_per_atom": -1.369, "structure_is_by_analogy": true}, {"formula": "Ti13Se24", "space_group": "P-1", "share_of_atoms": 0.231, "formation_energy_eV_per_atom": -1.328, "structure_is_by_analogy": true}, {"formula": "InSe", "space_group": "R3m", "share_of_atoms": 0.2, "formation_energy_eV_per_atom": -0.654, "structure_is_from": "the Materials Project"}], "energy_above_that_mixture_meV_per_atom": 41}, "notes_on_the_results": {"notes": ["DFT reaches this structure both by itself and after a learned potential has taken the relaxation's first steps. No distortion of lower symmetry was looked for, except any that an order of spins or orbitals brings, so the crystal may be unstable against one.", "In a separate calculation of its elastic constants at 0 K, a strain lowered the structure's energy, so it came out mechanically unstable. These values are for it undistorted.", "The crystal's relaxation moved far from the starting structure.", "Through its 6 Se, In shares faces with 2 Ti, edges with 6 In, and corners with 12 Ti. Through its 6 Se, Ti1 shares edges with 6 Ti. Through its 6 Se, Ti2 shares a face with 1 In, edges with 6 Ti, and corners with 6 In.", "The strongest bonds, judged by their lengths, form layers, and the shortest contact between those is Se–Se at 3.65 Å.", "Another structure of this formula, one from OQMD in space group R-3, lies 10 meV per atom above the crystal.", "Weak moments appear on a coarse mesh of k-points, but not on the finest."]}, "run_times": {"relaxation_and_ground_state": ["r²SCAN+rVV10 single point, 3 runs (10 atoms): from 11 s (242 k-points, light settings) to 19 s (98 k-points, spin-polarised) on 4 vCPUs (Intel Xeon), summing to 44 s.", "r²SCAN+rVV10 single point, 9 runs (spin-polarised, light settings): from 6 s (10 atoms, 242 k-points) to 34 s (20 atoms, 144 k-points) on 16 vCPUs, summing to 2.2 min.", "r²SCAN+rVV10 relaxation (10 atoms, 225 k-points, spin-polarised, 7 steps): 26 s on 16 vCPUs (AMD EPYC).", "r²SCAN+rVV10 relaxation, 5 runs (10 atoms): from 9 s (144 k-points, 2 steps) to 72 s (450 k-points, spin-polarised, 2 steps) on 4 vCPUs, summing to 3.9 min.", "r²SCAN+rVV10 single point with band energies (10 atoms, 242 k-points, bands at 122 k-points): 37 s on 4 vCPUs (Intel Xeon 6975P-C).", "Together these used 63 vCPU-minutes."]}}